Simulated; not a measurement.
{"subject": "Diffusion of H along the Σ11 (113)[1-10] symmetric tilt boundary of W (bcc)", "series": ["Solutes and the host's own atoms diffusing along the Σ11 (113)[1-10] symmetric tilt boundary of W (bcc), in which the moving element changes", "Diffusion of H along grain boundaries of W (bcc), in which the boundary changes", "Diffusion of H along the Σ11 (113)[1-10] symmetric tilt boundary of metals, in which the host changes"], "method": "Plane-wave PAW r²SCAN, at a cutoff of 510 eV, with no spin–orbit coupling, zero-point energy, tunnelling or entropy. The periodic cell has 168 sites and one defect, 10.0 Å from its images. Its size is fixed, as are the atoms at its second boundary, 13.7 Å away. The perfect crystal's cell has 128 sites, and meshes that are about as dense. A learned potential proposed the defect's forms and the hops between them, some of several atoms at once, within about 4.5 Å of the boundary. An optimiser of ours then relaxed on r²SCAN's forces the forms that might be lowest, and the forms and saddles of the lowest routes, aiming at 0.03 eV/Å, on 4 k-points and with a Gaussian smearing of 0.25 eV. Those runs had no spin. Hops in which atoms pass from site to site in a ring round the cell were left out. Each relaxed hop was traced from end to end, in steps that move no atom by more than about 0.7 Å, so a short one may have no points but its ends and its top. No frequencies were calculated. Each energy is a single point on 21 k-points, with a search for lower electronic states, extrapolated from a smearing of 0.15 eV. There the program solves a few k-points and interpolates to the rest, and the search's trials take a coarser mesh. The other methods are such single points on r²SCAN's deciding structures, on 21 k-points, scaled to their own volume of W: PBEsol (480 eV, lengths × 0.9952) and RPBE (480 eV, lengths × 1.0091). Lengths, charges and moments are r²SCAN's. A route is a chain of hops that carries H on without end, at least partly along the named direction, and its migration barrier is its highest point over that defect's lowest form. Each activation energy counts from the lowest state in its own cell, so where the boundary binds the mover it can have a higher one than the crystal and still carry more. An activation energy adds the cost of forming that defect from the lowest state of H in the same cell, with the host's atoms taken from or given to the perfect crystal. H was made to travel only as an interstitial.", "known_errors": "In random cases without a gap, a second search, twice as hard and on another potential, changed the easiest direction's value by 0.03 eV on average (2% of the mean value), and by over 0.1 eV in 4 of 32, and the other direction's by 0.02 eV on average (1% of the mean value), and by over 0.1 eV in 3 of 32. In tests, mostly of metals' grain boundaries, a new search in a cell of about twice the area changed the easiest direction's value by 0.15 eV on average (8% of the mean value), and by over 0.1 eV in 7 of 12, and the other direction's by 0.13 eV on average (6% of the mean value), and by over 0.1 eV in 3 of 11. One ordered boundary or interface at 0 K isn't a real one, which is more disordered and has many routes.", "lab_check": "This sort missed its lab check, of activation energies in metals. Differences between guests in one metal were off by 0.41 eV, or 148% of their measured size. Differences between metals' self-diffusion were off by 0.50 eV, or 54% of their measured size. Most guests' measurements are of the triple product, which includes segregation, and were compared with the route's top over the guest in the perfect crystal. The median of three of our higher-energy boundaries stood for a polycrystal. Each was taken in its easiest direction, though a real polycrystal needs the harder ones too.", "clean_boundary": {"method": "r²SCAN", "crystal": "bcc", "sigma": 11, "disorientation_deg": 50.48, "energy_J_m2": 2.599, "excess_volume_A": 0.32, "work_of_separation_J_m2": 5.39, "roomiest_hole_radius_A": 2.25, "roomiest_hole_radius_in_the_bulk_A": 1.77, "repeat_in_coincidence_cells": 1, "found_by": "A search of 2,566 trials on interatomic potentials, ranked by the learned PET-MAD, varied the grains' slide, the boundary's number of atoms and its repeat, at the crystal's composition. r²SCAN relaxed the lowest candidates, and this is the lowest of those that ended soundly, or the simplest that ties with it."}, "in_the_perfect_crystal": [{"defect": "H on a site", "searched": {"PET-MAD": {"starts": 7, "forms": 2}, "r²SCAN": {"forms": 2}}, "forms": [{"form": "A", "H": {"neighbours_A": {"W": [1.87, 2.23, 2.26, 2.26, 2.28]}, "next_atom_beyond_those_A": 3.38, "Voronoi_volume_A3": 13.8, "from_the_nearest_W_site_A": 1.29, "Bader_charge_e": -0.4}, "over_the_lowest_form_eV": {"r²SCAN": 0.0}}], "lowest_form_over_the_lowest_state_of_H_here_eV": {"r²SCAN": 2.3, "PBEsol": 2.12, "RPBE": 2.0}}, {"defect": "H as an interstitial", "searched": {"PET-MAD": {"starts": 18, "forms": 1, "paths": 11}, "r²SCAN": {"forms": 1, "paths": 1}}, "forms": [{"form": "A", "H": {"neighbours_A": {"W": [1.83, 1.83, 1.84, 1.84]}, "next_atom_beyond_those_A": 2.86, "Voronoi_volume_A3": 8.8, "Bader_charge_e": -0.59}, "over_the_lowest_form_eV": {"r²SCAN": 0.0}}], "lowest_form_over_the_lowest_state_of_H_here_eV": {"r²SCAN": 0.0, "PBEsol": 0.0, "RPBE": 0.0}, "main_hops": [{"hop": 1, "between_forms": ["A", "A"], "atoms_that_move_A": [["H", 1.11]], "H_at_the_top": {"neighbours_A": {"W": [1.77, 1.77, 1.79]}, "next_atom_beyond_those_A": 2.31, "Voronoi_volume_A3": 8.9, "Bader_charge_e": -0.57}, "top_over_its_two_ends_eV": {"r²SCAN": [0.22, 0.22]}, "top_over_the_lowest_form_eV": {"r²SCAN": 0.22}}], "lowest_route_in_any_direction": {"hops_in_a_repeat": 4, "repeat_A": 3.17, "highest_hop": 1, "migration_barrier_eV": {"r²SCAN": 0.22, "PBEsol": 0.21, "RPBE": 0.2}}}], "at_the_boundary": [{"defect": "H on a site", "searched": {"PET-MAD": {"starts": 34, "forms": 19}, "r²SCAN": {"forms": 3}}, "forms": [{"form": "A", "H": {"height_A": 0.37, "neighbours_A": {"W": [1.95, 1.97, 2.03]}, "next_atom_beyond_those_A": 2.29, "Voronoi_volume_A3": 12.8, "from_the_nearest_W_site_A": 1.23, "Bader_charge_e": -0.48}, "over_the_lowest_form_eV": {"r²SCAN": 0.0}}], "lowest_form_over_the_lowest_state_of_H_here_eV": {"r²SCAN": 1.63, "PBEsol": 1.61, "RPBE": 1.52}}, {"defect": "H as an interstitial", "searched": {"PET-MAD": {"starts": 133, "forms": 69, "paths": 670}, "r²SCAN": {"forms": 18, "paths": 15, "further_tops_looked_at": 39}}, "forms": [{"form": "A", "H": {"height_A": 0.46, "neighbours_A": {"W": [1.95, 1.99, 2.02, 2.28]}, "next_atom_beyond_those_A": 2.65, "Voronoi_volume_A3": 11.2, "Bader_charge_e": -0.45}, "over_the_lowest_form_eV": {"r²SCAN": 0.0}}, {"form": "B", "H": {"height_A": 0.2, "neighbours_A": {"W": [1.96, 2.01, 2.02]}, "next_atom_beyond_those_A": 2.38, "Voronoi_volume_A3": 10.8, "Bader_charge_e": -0.45}, "over_the_lowest_form_eV": {"r²SCAN": 0.02}}, {"form": "C", "H": {"height_A": 1.39, "neighbours_A": {"W": [1.95, 1.95, 2.02, 2.06]}, "next_atom_beyond_those_A": 2.78, "Voronoi_volume_A3": 11.8, "Bader_charge_e": -0.52}, "over_the_lowest_form_eV": {"r²SCAN": 0.09}}, {"form": "D", "H": {"height_A": 1.93, "neighbours_A": {"W": [1.98, 2.06, 2.07, 2.28, 2.33, 2.51]}, "next_atom_beyond_those_A": 3.14, "Voronoi_volume_A3": 10.9, "Bader_charge_e": -0.44}, "over_the_lowest_form_eV": {"r²SCAN": 0.19}}, {"form": "E", "H": {"height_A": 2.74, "neighbours_A": {"W": [1.83, 1.84, 1.87, 1.88]}, "next_atom_beyond_those_A": 2.74, "Voronoi_volume_A3": 9.1, "Bader_charge_e": -0.58}, "over_the_lowest_form_eV": {"r²SCAN": 0.82}}, {"form": "F", "H": {"height_A": 3.32, "neighbours_A": {"W": [1.83, 1.85, 1.85, 1.86]}, "next_atom_beyond_those_A": 2.69, "Voronoi_volume_A3": 8.9, "Bader_charge_e": -0.57}, "over_the_lowest_form_eV": {"r²SCAN": 0.95}}, {"form": "G", "H": {"height_A": 3.79, "neighbours_A": {"W": [1.81, 1.84, 1.85, 1.86]}, "next_atom_beyond_those_A": 2.75, "Voronoi_volume_A3": 8.9, "Bader_charge_e": -0.59}, "over_the_lowest_form_eV": {"r²SCAN": 0.95}}, {"form": "H", "H": {"height_A": 3.81, "neighbours_A": {"W": [1.83, 1.85, 1.85, 1.85]}, "next_atom_beyond_those_A": 2.68, "Voronoi_volume_A3": 8.8, "Bader_charge_e": -0.57}, "over_the_lowest_form_eV": {"r²SCAN": 1.0}}, {"form": "I", "H": {"height_A": 4.32, "neighbours_A": {"W": [1.83, 1.83, 1.83, 1.84]}, "next_atom_beyond_those_A": 2.81, "Voronoi_volume_A3": 8.8, "Bader_charge_e": -0.59}, "over_the_lowest_form_eV": {"r²SCAN": 1.02}}], "lowest_form_over_the_lowest_state_of_H_here_eV": {"r²SCAN": 0.0, "PBEsol": 0.0, "RPBE": 0.0}, "main_hops": [{"hop": 1, "between_forms": ["A", "A"], "atoms_that_move_A": [["H", 0.73]], "H_at_the_top": {"height_A": 0.41, "neighbours_A": {"W": [1.97, 2.01]}, "next_atom_beyond_those_A": 2.26, "Voronoi_volume_A3": 11.0, "Bader_charge_e": -0.43}, "top_over_its_two_ends_eV": {"r²SCAN": [0.03, 0.03]}, "top_over_the_lowest_form_eV": {"r²SCAN": 0.03}}, {"hop": 2, "between_forms": ["A", "C"], "atoms_that_move_A": [["H", 1.39]], "H_at_the_top": {"height_A": 1.04, "neighbours_A": {"W": [1.88, 1.92, 1.93]}, "next_atom_beyond_those_A": 2.55, "Voronoi_volume_A3": 12.0, "Bader_charge_e": -0.49}, "top_over_its_two_ends_eV": {"r²SCAN": [0.15, 0.06]}, "top_over_the_lowest_form_eV": {"r²SCAN": 0.15}}, {"hop": 3, "between_forms": ["D", "D"], "atoms_that_move_A": [["H", 0.44]], "H_at_the_top": {"height_A": 1.93, "neighbours_A": {"W": [1.98, 2.06, 2.07, 2.28, 2.33, 2.51]}, "next_atom_beyond_those_A": 3.14, "Voronoi_volume_A3": 10.9, "Bader_charge_e": -0.44}, "top": "Its higher end, as no barrier was found between the two.", "top_over_its_two_ends_eV": {"r²SCAN": [0.0, 0.0]}, "top_over_the_lowest_form_eV": {"r²SCAN": 0.19}}, {"hop": 4, "between_forms": ["C", "D"], "atoms_that_move_A": [["H", 1.64]], "H_at_the_top": {"height_A": 1.65, "neighbours_A": {"W": [1.93, 1.95, 1.99]}, "next_atom_beyond_those_A": 2.5, "Voronoi_volume_A3": 11.5, "Bader_charge_e": -0.48}, "top_over_its_two_ends_eV": {"r²SCAN": [0.2, 0.11]}, "top_over_the_lowest_form_eV": {"r²SCAN": 0.29}}, {"hop": 5, "between_forms": ["E", "G"], "atoms_that_move_A": [["H", 1.21]], "H_at_the_top": {"height_A": 3.34, "neighbours_A": {"W": [1.76, 1.79, 1.81]}, "next_atom_beyond_those_A": 2.31, "Voronoi_volume_A3": 9.0, "Bader_charge_e": -0.56}, "top_over_its_two_ends_eV": {"r²SCAN": [0.33, 0.2]}, "top_over_the_lowest_form_eV": {"r²SCAN": 1.16}}, {"hop": 6, "between_forms": ["F", "H"], "atoms_that_move_A": [["H", 1.13]], "H_at_the_top": {"height_A": 3.53, "neighbours_A": {"W": [1.77, 1.79, 1.82]}, "next_atom_beyond_those_A": 2.31, "Voronoi_volume_A3": 8.8, "Bader_charge_e": -0.55}, "top_over_its_two_ends_eV": {"r²SCAN": [0.24, 0.19]}, "top_over_the_lowest_form_eV": {"r²SCAN": 1.19}}, {"hop": 7, "between_forms": ["H", "I"], "atoms_that_move_A": [["H", 1.09]], "H_at_the_top": {"height_A": 4.11, "neighbours_A": {"W": [1.78, 1.78, 1.8]}, "next_atom_beyond_those_A": 2.3, "Voronoi_volume_A3": 8.9, "Bader_charge_e": -0.57}, "top_over_its_two_ends_eV": {"r²SCAN": [0.19, 0.17]}, "top_over_the_lowest_form_eV": {"r²SCAN": 1.19}}, {"hop": 8, "between_forms": ["G", "I"], "atoms_that_move_A": [["H", 1.28]], "H_at_the_top": {"height_A": 4.06, "neighbours_A": {"W": [1.75, 1.75, 1.77]}, "next_atom_beyond_those_A": 2.33, "Voronoi_volume_A3": 9.0, "Bader_charge_e": -0.57}, "top_over_its_two_ends_eV": {"r²SCAN": [0.34, 0.27]}, "top_over_the_lowest_form_eV": {"r²SCAN": 1.3}}], "lowest_route_along_[1-10]": {"hops_in_a_repeat": 6, "repeat_A": {"[1-10]": 4.48, "[33-2]": 0.0}, "highest_hop": 4, "migration_barrier_eV": {"r²SCAN": 0.29, "PBEsol": 0.29, "RPBE": 0.29}}, "lowest_route_along_[33-2]": {"hops_in_a_repeat": 9, "repeat_A": {"[1-10]": 2.24, "[33-2]": 7.43}, "highest_hop": 8, "migration_barrier_eV": {"r²SCAN": 1.3, "PBEsol": 1.33, "RPBE": 1.23}}}], "result": {"in the perfect crystal": {"carried_in_r²SCAN_by": "H as an interstitial", "activation_energy_eV": {"r²SCAN": 0.22, "PBEsol": 0.21, "RPBE": 0.2}}, "along [1-10]": {"carried_in_r²SCAN_by": "H as an interstitial", "activation_energy_eV": {"r²SCAN": 0.29, "PBEsol": 0.29, "RPBE": 0.29}}, "along [33-2]": {"carried_in_r²SCAN_by": "H as an interstitial", "activation_energy_eV": {"r²SCAN": 1.3, "PBEsol": 1.33, "RPBE": 1.23}}, "segregation_energy_eV_negative_if_bound": {"r²SCAN": -1.11, "PBEsol": -1.15, "RPBE": -1.06}, "easiest_top_over_the_lowest_state_in_the_perfect_crystal_eV": {"r²SCAN": -0.82, "PBEsol": -0.86, "RPBE": -0.78}, "easiest_direction_less_the_perfect_crystal_eV": {"r²SCAN": 0.08, "PBEsol": 0.08, "RPBE": 0.09}, "agreement": "The methods agree on the sign. In r²SCAN, PBEsol and RPBE the activation energy is higher along the boundary. They span 0.01 eV, or 11% of the largest.", "with_the_segregation_energy_counted": {"about": "That difference plus the segregation energy is the change in the activation energy of the flux of H, while it's dilute and in equilibrium with the perfect crystal. A strongly bound one soon fills its sites, and then gains less.", "easiest_direction_less_the_perfect_crystal_eV": {"r²SCAN": -1.03, "PBEsol": -1.07, "RPBE": -0.98}, "agreement": "The methods agree on the sign. In r²SCAN, PBEsol and RPBE that flux has a lower activation energy along the boundary. They span 0.09 eV, or 8% of the largest."}, "log10_rates": {"about": "The common logarithm of (kT/h) exp(−E/kT), per second, with that activation energy as E. The prefactor is assumed, and entropies and correlation are left out, so it may be off by a few powers of ten.", "at_100_C": {"easiest direction": {"r²SCAN": 9.0, "PBEsol": 9.0, "RPBE": 9.0, "spread": 0.0}, "perfect crystal": {"r²SCAN": 9.9, "PBEsol": 10.1, "RPBE": 10.2, "spread": 0.3}}, "at_400_C": {"easiest direction": {"r²SCAN": 11.0, "PBEsol": 11.0, "RPBE": 11.0, "spread": 0.0}, "perfect crystal": {"r²SCAN": 11.5, "PBEsol": 11.6, "RPBE": 11.6, "spread": 0.1}}}}, "structures": {"of": "H as an interstitial, at the boundary, relaxed in r²SCAN", "cell_A": [[6.7224, 7.4319, 0.0], [-6.7224, 7.4319, 0.0], [0.0, 0.0, 27.399]], "boundary_at_z_A": 13.7, "symbols": "W W W W W W W W W W W W W W W W W W W W W W W W W W W W W W W W W W W W W W W W W W W W W W W W W W W W W W W W W W W W W W W W W W W W W W W W W W W W W W W W W W W W W W W W W W W W W W W W W W W W W W W W W W W W W W W W W W W W W W W W W W W W W W W W W W W W W W W W W W W W W W W W W W W W W W W W W W W W W W W W W W W W W W W W H", "lowest_form_A": [[3.36, 1.73, 0.2], [1.12, 6.44, 1.22], [1.12, 3.72, 1.44], [1.12, 3.67, 25.86], [1.12, 6.42, 26.01], [-1.12, 7.18, 27.31], [-1.12, 4.41, 27.35], [1.12, 9.16, 0.2], [-1.12, 13.87, 1.22], [-1.12, 11.15, 1.44], [-1.12, 11.1, 25.86], [-1.12, 13.86, 26.01], [-3.36, 14.61, 27.31], [-3.36, 11.84, 27.35], [5.6, 9.16, 0.2], [3.36, 13.87, 1.22], [3.36, 11.15, 1.44], [3.36, 11.1, 25.86], [3.36, 13.86, 26.01], [1.12, 14.61, 27.31], [1.12, 11.84, 27.35], [1.12, 1.1, 2.07], [-1.12, 5.73, 2.52], [3.36, 3.06, 2.87], [3.36, 0.39, 3.46], [1.12, 5.06, 3.93], [1.12, 2.4, 4.37], [-1.12, 7.12, 4.88], [-1.12, 4.41, 5.34], [3.36, 1.73, 5.81], [1.12, 6.45, 6.28], [1.12, 3.75, 6.78], [1.12, 1.05, 7.26], [-1.12, 5.77, 7.74], [3.36, 3.09, 8.22], [3.36, 0.39, 8.66], [1.12, 5.1, 9.16], [1.12, 2.44, 9.64], [-1.13, 7.11, 10.07], [-1.13, 4.43, 10.71], [3.36, 1.76, 11.04], [1.12, 6.4, 11.43], [1.12, 3.78, 12.16], [1.12, 1.01, 12.31], [3.36, 0.26, 13.61], [3.36, 3.03, 13.66], [-1.13, 5.7, 13.88], [1.12, 1.01, 14.93], [1.12, 3.73, 15.15], [1.13, 6.35, 15.79], [3.36, 1.71, 16.23], [-1.12, 4.39, 16.57], [-1.12, 7.06, 17.16], [1.12, 2.38, 17.63], [1.12, 5.04, 18.08], [3.36, 0.33, 18.58], [3.36, 3.03, 19.04], [-1.12, 5.71, 19.52], [1.12, 0.99, 19.99], [1.12, 3.7, 20.48], [1.12, 6.39, 20.96], [3.36, 1.68, 21.44], [-1.12, 4.36, 21.92], [-1.12, 7.06, 22.37], [1.12, 2.35, 22.87], [1.12, 5.0, 23.34], [3.36, 0.33, 23.77], [3.36, 3.01, 24.42], [-1.12, 5.68, 24.74], [1.12, 1.06, 25.15], [-1.12, 8.53, 2.07], [-3.36, 13.17, 2.52], [1.12, 10.5, 2.87], [1.12, 7.82, 3.46], [-1.12, 12.49, 3.93], [-1.12, 9.84, 4.37], [-3.36, 14.55, 4.88], [-3.36, 11.84, 5.34], [1.12, 9.16, 5.81], [-1.12, 13.88, 6.29], [-1.12, 11.18, 6.78], [-1.12, 8.48, 7.26], [-3.36, 13.2, 7.73], [1.12, 10.52, 8.22], [1.12, 7.82, 8.66], [-1.12, 12.53, 9.17], [-1.12, 9.88, 9.64], [-3.36, 14.54, 10.07], [-3.36, 11.87, 10.72], [1.12, 9.2, 11.03], [-1.12, 13.81, 11.44], [-1.12, 11.21, 12.17], [-1.12, 8.46, 12.31], [1.13, 7.7, 13.62], [1.12, 10.46, 13.66], [-3.33, 13.15, 13.94], [-1.12, 8.44, 14.93], [-1.12, 11.16, 15.14], [-1.12, 13.78, 15.77], [1.12, 9.15, 16.23], [-3.36, 11.81, 16.58], [-3.36, 14.49, 17.16], [-1.12, 9.81, 17.63], [-1.12, 12.47, 18.08], [1.12, 7.76, 18.58], [1.12, 10.47, 19.04], [-3.36, 13.14, 19.52], [-1.12, 8.42, 19.99], [-1.12, 11.13, 20.48], [-1.12, 13.83, 20.96], [1.12, 9.11, 21.44], [-3.36, 11.79, 21.92], [-3.36, 14.49, 22.37], [-1.12, 9.78, 22.87], [-1.12, 12.43, 23.34], [1.12, 7.76, 23.78], [1.12, 10.44, 24.42], [-3.36, 13.11, 24.74], [-1.12, 8.5, 25.15], [3.36, 8.53, 2.07], [1.12, 13.17, 2.52], [5.6, 10.49, 2.87], [5.6, 7.82, 3.46], [3.36, 12.49, 3.93], [3.36, 9.84, 4.37], [1.12, 14.55, 4.88], [1.12, 11.84, 5.34], [5.6, 9.16, 5.81], [3.36, 13.88, 6.29], [3.36, 11.18, 6.78], [3.36, 8.48, 7.25], [1.12, 13.2, 7.74], [5.6, 10.52, 8.22], [5.6, 7.82, 8.66], [3.36, 12.53, 9.17], [3.36, 9.88, 9.64], [1.12, 14.54, 10.07], [1.12, 11.87, 10.72], [5.6, 9.19, 11.03], [3.36, 13.81, 11.45], [3.36, 11.21, 12.16], [3.36, 8.45, 12.31], [5.61, 7.7, 13.61], [5.6, 10.45, 13.66], [1.12, 13.15, 13.9], [3.36, 8.44, 14.93], [3.36, 11.16, 15.13], [3.36, 13.78, 15.78], [5.6, 9.14, 16.23], [1.12, 11.81, 16.58], [1.12, 14.49, 17.16], [3.36, 9.82, 17.63], [3.36, 12.47, 18.08], [5.6, 7.76, 18.58], [5.6, 10.47, 19.04], [1.12, 13.14, 19.52], [3.36, 8.43, 19.99], [3.36, 11.13, 20.48], [3.36, 13.82, 20.96], [5.6, 9.11, 21.44], [1.12, 11.79, 21.92], [1.12, 14.49, 22.37], [3.36, 9.78, 22.87], [3.36, 12.43, 23.34], [5.6, 7.77, 23.78], [5.6, 10.44, 24.42], [1.12, 13.11, 24.74], [3.36, 8.5, 25.15], [0.76, 5.76, 13.24]], "top_of_the_easiest_route_A": [[3.36, 1.73, 0.2], [1.12, 6.44, 1.22], [1.12, 3.72, 1.44], [1.12, 3.67, 25.86], [1.12, 6.42, 26.01], [-1.12, 7.18, 27.31], [-1.12, 4.41, 27.35], [1.12, 9.16, 0.2], [-1.12, 13.87, 1.22], [-1.12, 11.15, 1.44], [-1.12, 11.1, 25.86], [-1.12, 13.86, 26.01], [-3.36, 14.61, 27.31], [-3.36, 11.84, 27.35], [5.6, 9.16, 0.2], [3.36, 13.87, 1.22], [3.36, 11.15, 1.44], [3.36, 11.1, 25.86], [3.36, 13.86, 26.01], [1.12, 14.61, 27.31], [1.12, 11.84, 27.35], [1.12, 1.1, 2.07], [-1.12, 5.73, 2.52], [3.36, 3.06, 2.87], [3.36, 0.39, 3.46], [1.12, 5.06, 3.93], [1.12, 2.4, 4.37], [-1.12, 7.12, 4.88], [-1.12, 4.41, 5.34], [3.36, 1.73, 5.81], [1.12, 6.45, 6.29], [1.12, 3.75, 6.78], [1.12, 1.05, 7.26], [-1.12, 5.77, 7.74], [3.36, 3.09, 8.22], [3.36, 0.39, 8.66], [1.12, 5.1, 9.17], [1.12, 2.45, 9.64], [-1.13, 7.13, 10.06], [-1.13, 4.43, 10.72], [3.36, 1.77, 11.03], [1.14, 6.4, 11.45], [1.14, 3.76, 12.17], [1.12, 1.02, 12.31], [3.36, 0.27, 13.61], [3.36, 3.03, 13.66], [-1.13, 5.71, 13.96], [1.12, 1.0, 14.93], [1.12, 3.72, 15.14], [1.12, 6.34, 15.77], [3.36, 1.71, 16.23], [-1.12, 4.38, 16.58], [-1.12, 7.06, 17.16], [1.12, 2.38, 17.63], [1.12, 5.04, 18.08], [3.36, 0.33, 18.58], [3.36, 3.03, 19.04], [-1.12, 5.71, 19.52], [1.12, 0.99, 19.99], [1.12, 3.7, 20.48], [1.12, 6.39, 20.96], [3.36, 1.68, 21.44], [-1.12, 4.36, 21.92], [-1.12, 7.06, 22.37], [1.12, 2.35, 22.87], [1.12, 5.0, 23.34], [3.36, 0.33, 23.77], [3.36, 3.01, 24.42], [-1.12, 5.68, 24.74], [1.12, 1.06, 25.15], [-1.12, 8.53, 2.07], [-3.36, 13.17, 2.52], [1.12, 10.5, 2.87], [1.12, 7.82, 3.46], [-1.12, 12.5, 3.93], [-1.12, 9.84, 4.37], [-3.36, 14.55, 4.88], [-3.36, 11.84, 5.34], [1.12, 9.17, 5.81], [-1.12, 13.88, 6.29], [-1.12, 11.18, 6.78], [-1.12, 8.49, 7.26], [-3.36, 13.2, 7.74], [1.12, 10.52, 8.22], [1.12, 7.82, 8.66], [-1.12, 12.53, 9.17], [-1.12, 9.88, 9.64], [-3.36, 14.55, 10.07], [-3.36, 11.87, 10.72], [1.12, 9.2, 11.03], [-1.12, 13.81, 11.44], [-1.12, 11.21, 12.17], [-1.12, 8.46, 12.31], [1.13, 7.72, 13.62], [1.12, 10.47, 13.66], [-3.37, 13.14, 13.9], [-1.12, 8.44, 14.92], [-1.12, 11.16, 15.14], [-1.12, 13.77, 15.78], [1.12, 9.14, 16.23], [-3.36, 11.81, 16.58], [-3.36, 14.49, 17.16], [-1.12, 9.81, 17.63], [-1.12, 12.47, 18.08], [1.12, 7.76, 18.58], [1.12, 10.46, 19.04], [-3.36, 13.14, 19.52], [-1.12, 8.42, 19.99], [-1.12, 11.13, 20.48], [-1.12, 13.82, 20.96], [1.12, 9.11, 21.44], [-3.36, 11.79, 21.92], [-3.36, 14.49, 22.37], [-1.12, 9.78, 22.87], [-1.12, 12.43, 23.34], [1.12, 7.76, 23.77], [1.12, 10.44, 24.42], [-3.36, 13.11, 24.74], [-1.12, 8.5, 25.15], [3.36, 8.53, 2.07], [1.12, 13.17, 2.52], [5.6, 10.5, 2.87], [5.6, 7.82, 3.46], [3.36, 12.49, 3.93], [3.36, 9.84, 4.37], [1.12, 14.55, 4.88], [1.12, 11.84, 5.34], [5.6, 9.17, 5.81], [3.36, 13.88, 6.29], [3.36, 11.18, 6.78], [3.36, 8.48, 7.26], [1.12, 13.2, 7.74], [5.6, 10.52, 8.22], [5.6, 7.82, 8.66], [3.36, 12.53, 9.17], [3.37, 9.88, 9.64], [1.12, 14.54, 10.07], [1.12, 11.87, 10.72], [5.6, 9.19, 11.04], [3.35, 13.82, 11.44], [3.36, 11.21, 12.17], [3.37, 8.46, 12.31], [5.6, 7.68, 13.61], [5.6, 10.44, 13.67], [1.13, 13.15, 13.89], [3.36, 8.44, 14.93], [3.36, 11.16, 15.14], [3.36, 13.78, 15.77], [5.6, 9.14, 16.23], [1.12, 11.81, 16.58], [1.12, 14.49, 17.16], [3.36, 9.81, 17.63], [3.36, 12.47, 18.08], [5.6, 7.76, 18.58], [5.6, 10.46, 19.04], [1.12, 13.14, 19.52], [3.36, 8.42, 19.99], [3.36, 11.13, 20.48], [3.36, 13.82, 20.96], [5.6, 9.11, 21.44], [1.12, 11.79, 21.92], [1.12, 14.49, 22.37], [3.36, 9.78, 22.87], [3.36, 12.43, 23.34], [5.6, 7.76, 23.77], [5.6, 10.44, 24.42], [1.12, 13.11, 24.74], [3.36, 8.5, 25.15], [-0.57, 5.73, 12.05]]}, "run_times": ["search for forms and paths on the learned potential PET-MAD, 17 runs (128 to 169 atoms): 2 to 763 s each on 8 vCPUs (AMD EPYC, AMD EPYC 9755, Intel Xeon).", "search for forms and paths on the learned potential PET-MAD (169 atoms): 6,281 s on 16 vCPUs (Intel Xeon 6975P-C).", "force constants on the learned potential PET-MAD, from which DFT's optimiser starts, 14 runs (168 to 169 atoms): 48 to 206 s each on 8 vCPUs (AMD EPYC 9755).", "r²SCAN relaxations of forms, paths and saddles in the DFT code, 20 runs (168 to 169 atoms): 19 to 170 s each on one H100.", "r²SCAN single point, with a search for lower electronic states, in the DFT code, 21 runs (128 to 169 atoms): 36 to 84 s each on one H100.", "PBEsol stresses of the perfect crystal, for its lattice, in the DFT code (1 atoms): 4 s on 16 vCPUs (AMD EPYC).", "PBEsol single point, with a search for lower electronic states, in the DFT code, 6 runs (168 to 169 atoms): 29 to 40 s each on one H100.", "RPBE stresses of the perfect crystal, for its lattice, in the DFT code (1 atoms): 5 s on 16 vCPUs (AMD EPYC).", "RPBE single point, with a search for lower electronic states, in the DFT code, 6 runs (168 to 169 atoms): 32 to 34 s each on one H100.", "r²SCAN relaxations of forms, paths and saddles in the DFT code, 3 runs (128 to 129 atoms): 517 to 1,057 s each on 8 vCPUs (AMD EPYC 9755).", "PBEsol single point, with a search for lower electronic states, in the DFT code, 4 runs (128 to 129 atoms): 151 to 413 s each on 16 vCPUs (Intel Xeon).", "RPBE single point, with a search for lower electronic states, in the DFT code, 4 runs (128 to 129 atoms): 161 to 369 s each on 16 vCPUs (AMD EPYC, Intel Xeon).", "r²SCAN single point, with a search for lower electronic states, in the DFT code (128 atoms): 710 s on 16 vCPUs (Intel Xeon)."]}